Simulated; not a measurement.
{"formula": "LaMgGa", "space_group": "Pnma", "property": "electric field gradients and quadrupole couplings", "method": {"name": "r²SCAN", "program": "dft", "known_error": "In our tests on 74 crystals, 83 quadrupole couplings of various elements lay typically 10% from the measured ones, and within 25% four times in five, though small ones can be far off."}, "notes": ["The gradients are for atoms at rest. Vzz is the tensor's principal value of largest size. A coupling is the size of eQVzz/h, for the isotope's tabulated quadrupole moment Q (Stone, IAEA, INDC(NDS)-0833, 2021)."], "caution": "Some of these results are doubtful; see the notes after them.", "structure": {"cell": {"a": 7.787, "b": 4.606, "c": 8.532}, "sites": [["La", "4c", 0.0179, 0.25, 0.1823], ["Mg", "4c", 0.1456, 0.25, 0.5614], ["Ga", "4c", 0.2755, 0.25, 0.8842]], "relaxed_in": "r²SCAN", "starting_structure": "a calculated one from the Open Quantum Materials Database"}, "values": {"sites": {"La": {"Vzz_1e21_V_per_m2": 10.4, "asymmetry": 0.07, "isotope": "139La", "quadrupole_coupling_size_MHz": 51.9, "highest_NQR_line_MHz": 11.1}, "Mg": {"Vzz_1e21_V_per_m2": -0.64, "asymmetry": 0.75, "isotope": "25Mg", "quadrupole_coupling_size_MHz": 3.09, "highest_NQR_line_MHz": 0.85}, "Ga": {"Vzz_1e21_V_per_m2": 4.76, "asymmetry": 0.48, "Vzz_axis": "at 56° to its shortest bond (to Mg)", "isotope": "69Ga", "quadrupole_coupling_size_MHz": 19.7, "highest_NQR_line_MHz": 10.2}}}, "ground_state": {"method": "r²SCAN", "program": "dft", "energy_above_hull_meV_per_atom": 34, "magnetic_order": "none"}, "notes_on_the_results": {"notes": ["By Löwdin's projections, Ga's p orbital along the axis of Vzz holds 1.02 electrons, and the two across it 1.02 each on average. These counts move charge from anions to cations, so they compare only between sites with like neighbours, and to about 0.03 electron. In our tests an imbalance of under 0.2 electron followed the gradient poorly.", "At La and Mg, a coarser mesh of k-points may change the gradient by up to a quarter, or by 0.04 × 10²¹ V/m² where it is small.", "The remaining notes are on the crystal's structure and ground state.", "The crystal lies 34 meV per atom above another structure of this formula, a measured one (COD 7222781) in space group P-62m."]}, "run_times": {"this_property": ["r²SCAN single point with electric field gradients, 2 runs (12 atoms): 11 s (600 k-points) and 11 s (320 k-points) on 16 vCPUs.", "r²SCAN single point (12 atoms, 320 k-points): 19 s on 16 vCPUs (Intel Xeon).", "Together these used 11 vCPU-minutes."]}}